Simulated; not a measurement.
{"formula": "LiAc2PdO6", "space_group": "P2_1/c", "property": "magnetic ground state among collinear orders", "method": {"name": "r²SCAN", "program": "dft", "known_error": "On oxides and halides that come out as metals without a U in our tests, it told rightly whether a magnet has a net moment or is an antiferromagnet in 25 of 44, and gave moments to 32 of 38 that have no magnetic order."}, "notes": ["The moments are spins alone, and a site's is that within a sphere whose radius is about 0.4 of its atom's shortest bond.", "A label such as O1 counts that element's sites, in the structure's order.", "The values with spin–orbit coupling rest on a further run, with no atom moved and the spins started along c. All the others leave it out.", "Without a U, r²SCAN can turn an insulating oxide or halide with moments into a metal.", "r²SCAN can give a metal moments that are too large, or that the real one lacks, and can choose the wrong order."], "caution": "Some of these results are doubtful; see the notes after them.", "structure": {"cell": {"a": 5.666, "b": 5.591, "c": 9.747, "beta": 125.46}, "sites": [["Li", "2a", 0, 0, 0], ["Pd", "2d", 0.5, 0, 0.5], ["Ac", "4e", 0.2507, 0.0152, 0.7491], ["O", "4e", 0.2049, 0.0025, 0.2549], ["O", "4e", 0.2647, 0.7266, 0.0275], ["O", "4e", 0.3004, 0.2351, 0.0256]], "relaxed_in": "r²SCAN", "starting_structure": "a calculated one from the Alexandria database"}, "values": {"magnetic_order": "ferromagnetic", "kind_of_order_is_decided_in_this_method": true, "net_moment_μB_per_formula_unit": 1.0, "magnetisation_T": 0.093, "site_moments_μB": {"Pd": 0.29, "O1": 0.1, "O2": 0.1, "O3": 0.11}, "spin_polarisation_at_fermi_level_percent": -100, "whole_band_gap_of_the_insulating_spin_eV": 2.52, "with_spin_orbit": {"sizes_of_spin_moments_μB": {"Pd": 0.27}, "net_spin_moment_μB_per_formula_unit": 0.95}, "without_it_on_the_same_k_points": {"sizes_of_spin_moments_μB": {"Pd": 0.29}, "net_spin_moment_μB_per_formula_unit": 1.0}, "list_of_orders": [{"order": "parallel spins", "energy_meV_per_magnetic_atom": 0}, {"order": "spins opposed in none of the Pd–Pd pairs at 5.59 Å, 1/4 at 5.62 Å and half at 5.67 Å", "energy_meV_per_magnetic_atom": 15.6}, {"order": "spins opposed in none of the Pd–Pd pairs at 5.59 Å, half at 5.62 Å and none at 5.67 Å", "energy_meV_per_magnetic_atom": 24}, {"order": "spins opposed in none of the Pd–Pd pairs at 5.59 Å, half at 5.62 Å and all at 5.67 Å", "energy_meV_per_magnetic_atom": 25}, {"order": "spins opposed in all of the Pd–Pd pairs at 5.59 Å, half at 5.62 Å and none at 5.67 Å", "energy_meV_per_magnetic_atom": 37}]}, "ground_state": {"method": "r²SCAN", "program": "dft", "energy_above_hull_meV_per_atom": 0}, "notes_on_the_results": {"notes": ["By their coarse meshes of k-points, the list's energies can be several meV off.", "The polarisation is averaged over about 0.1 eV, and is negative since it favours the minority spin.", "This is the lowest state found from ten collinear starts. The list's distances and energies, per Pd, are from rougher runs with fewer k-points, on the structure relaxed from parallel spins. With the two compared states relaxed and with the full k-points, the best other state of short period (spins opposed in none of the pairs at 5.59 Å, half at 5.62 Å and all at 5.67 Å) lies 23 meV per Pd higher. An order that turns over less often, as with two layers up and two down, or unevenly, as with one spin in four, lies closer to parallel spins, at +14.9 meV per Pd with the full k-points, but isn't counted as the best other state. The list leaves out further states, from +33 up.", "It is a half-metal, with its gap in the majority spin."]}}